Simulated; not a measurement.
{"formula": "Ba2AgAu3In4", "space_group": "P-4m2", "property": "Bader charges", "method": {"name": "r²SCAN, with Bader's analysis of the density", "program": "our DFT code", "known_error": "In our tests on over 100 crystals, our DFT code's and VASP's mean charges of an element differed by 0.01 e in the median, and by about 0.3 e at most, in perchlorates, where our DFT code's match a calculation with all the electrons."}, "notes": ["Sites are numbered by element in the order of the structure's list, and are given only where an element's atoms differ by 0.05 e or more.", "A Bader charge is not an oxidation state: in a salt it's usually smaller, and in an alloy it also counts how the atoms share the space.", "Our own script averages the atoms' charges, and gives any maximum of the density on a bond between two like atoms of a non-metal or metalloid to those atoms.", "Electrons between the atoms, as in an electride, count as an atom's unless the density has a maximum there.", "The values leave out spin–orbit coupling."], "structure": {"cell": {"a": 4.876, "c": 11.106}, "sites": [["Ba", "2g", 0, 0.5, 0.2464], ["Ag", "1a", 0, 0, 0], ["Au", "1b", 0.5, 0.5, 0], ["Au", "2g", 0, 0.5, 0.6293], ["In", "1c", 0.5, 0.5, 0.5], ["In", "1d", 0, 0, 0.5], ["In", "2g", 0, 0.5, 0.878]], "relaxed_in": "r²SCAN", "starting_structure": "a calculated one from the Alexandria database"}, "values": {"mean_charges_e": {"Ba": 1.32, "Ag": -0.49, "Au": -1.12, "In": 0.3}, "charges_of_unlike_sites_e": {"Au1": -0.97, "Au2": -1.19, "In1": 0.33, "In2": 0.34, "In3": 0.27}, "mean_basin_volumes_Å3": {"Ba": 27.7, "Ag": 24.6, "Au": 30.1, "In": 23.4}}, "ground_state": {"method": "r²SCAN", "program": "our DFT code", "energy_above_hull_meV_per_atom": 12, "magnetic_order": "none"}, "run_times": {"this_property": ["Our DFT code, r²SCAN single point with Bader charges (10 atoms, 384 k-points): 49 s on 4 vCPUs (AMD EPYC)."]}}